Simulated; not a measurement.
{"formula": "Ba2MnNbO6", "space_group": "C2/c", "property": "Bader charges", "method": {"name": "r²SCAN+U (U = 1.7 eV on Mn), with Bader's analysis of the density", "program": "our DFT code", "known_error": "In our tests on over 100 crystals, our DFT code's and VASP's mean charges of an element differed by 0.01 e in the median, and by about 0.3 e at most, in perchlorates, where our DFT code's match a calculation with all the electrons."}, "notes": ["A Bader charge is not an oxidation state: in a salt it's usually smaller, and in an alloy it also counts how the atoms share the space.", "Our own script averages the atoms' charges, and gives any maximum of the density on a bond between two like atoms of a non-metal or metalloid to those atoms.", "The remaining notes are on the crystal's structure and ground state.", "In our tests on oxides, the gap in r²SCAN with a U missed measured ones by 0.5 eV on average, and was about as often too wide as too narrow.", "r²SCAN+U can choose the wrong magnetic order, or give one to a crystal that really has none."], "structure": {"cell": {"a": 9.834, "b": 5.824, "c": 9.861, "beta": 107.78}, "sites": [["Ba", "8f", 0.1249, 0.2418, 0.6254], ["Mn", "4c", 0.25, 0.25, 0], ["Nb", "4e", 0, 0.2624, 0.25], ["O", "8f", 0.1185, 0.0354, 0.3701], ["O", "8f", 0.1264, 0.2673, 0.1236], ["O", "8f", 0.1266, 0.4787, 0.873]], "relaxed_in": "r²SCAN+U (U = 1.7 eV on Mn)", "starting_structure": "a calculated one from the Materials Project"}, "values": {"mean_charges_e": {"Ba": 1.59, "Mn": 1.84, "Nb": 2.79, "O": -1.3}, "mean_basin_volumes_Å3": {"Ba": 21.0, "Mn": 8.0, "Nb": 8.9, "O": 12.6}}, "ground_state": {"method": "r²SCAN+U", "program": "our DFT code", "energy_above_hull_meV_per_atom": 2, "magnetic_order": "antiferromagnetic"}, "run_times": {"this_property": ["Our DFT code, r²SCAN+U single point with Bader charges (40 atoms, 96 k-points, spin-polarised): 77 s on 16 vCPUs (AMD EPYC)."]}}